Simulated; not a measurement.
{"formula": "Li8FeO6", "space_group": "P-1", "property": "magnetic ground state among collinear orders", "method": {"name": "r²SCAN+U (U = 2.5 eV on Fe)", "program": "dft", "known_error": "On oxides and halides with a U in our tests, it told rightly whether a magnet has a net moment or is an antiferromagnet in 158 of 184, missed measured ordered moments by 0.3 μB on average, and gave an order to 10 of 11 that really have none. Its competing phases and elements may have used any of our builds. Put on one zero, their energies agreed within 0.13 meV per atom in nine of ten, but about one magnetic run in fifty ended in another state."}, "notes": ["The moments are spins alone, and a site's is that within a sphere whose radius is about 0.4 of its atom's shortest bond.", "A label such as O3 counts that element's sites, in the structure's order.", "In our tests on oxides, the gap in r²SCAN with a U missed measured ones by 0.5 eV on average, and was about as often too wide as too narrow."], "caution": "Some of these results are doubtful; see the notes after them.", "values": {"magnetic_order": "antiferromagnetic", "kind_of_order_is_decided_in_this_method": true, "net_moment_μB_per_formula_unit": 0.0, "site_moments_μB": {"Fe": [3.37, -3.37], "O3": [0.12, -0.12]}, "list_of_orders": [{"order": "the ground state's order (spins opposed in none of the Fe–Fe pairs at 5.25 Å, all at 5.29 Å, none at 5.73 Å and all at 5.75 Å)", "energy_meV_per_magnetic_atom": -3.4}, {"order": "spins opposed in all of the Fe–Fe pairs at 5.25 Å, none at 5.29 Å, none at 5.73 Å and none at 5.75 Å", "energy_meV_per_magnetic_atom": -2.7}, {"order": "spins opposed in all of the Fe–Fe pairs at 5.25 Å, none at 5.29 Å, all at 5.73 Å and all at 5.75 Å", "energy_meV_per_magnetic_atom": -2.6}, {"order": "spins opposed in all of the Fe–Fe pairs at 5.25 Å, all at 5.29 Å, all at 5.73 Å and none at 5.75 Å", "energy_meV_per_magnetic_atom": -2.3}, {"order": "parallel spins", "energy_meV_per_magnetic_atom": 0}]}, "structure": {"cell": {"a": 5.247, "b": 5.289, "c": 5.734, "alpha": 62.78, "beta": 89.96, "gamma": 63.48}, "sites": [["Li", "2i", 0.1005, 0.4172, 0.341], ["Li", "2i", 0.231, 0.8676, 0.6429], ["Li", "2i", 0.3727, 0.3091, 0.0249], ["Li", "2i", 0.4868, 0.7425, 0.3581], ["Fe", "1a", 0, 0, 0], ["O", "2i", 0.1028, 0.126, 0.2312], ["O", "2i", 0.2175, 0.1543, 0.7642], ["O", "2i", 0.4008, 0.5104, 0.2402]], "relaxed_in": "r²SCAN+U (U = 2.5 eV on Fe)", "starting_structure": "a calculated one from the Alexandria database"}, "ground_state": {"method": "r²SCAN+U", "program": "dft", "energy_above_hull_meV_per_atom": 28}, "notes_on_the_results": {"notes": ["By their coarse meshes of k-points, the list's energies can be several meV off.", "Spins are parallel out to 5.25 Å, and opposed in all of the Fe–Fe pairs at 5.29 Å and in all at 5.54 Å. The spins form alternating (010) layers, 4.1 Å apart.", "This is the lowest state found from nine collinear starts. The list's distances and energies, per Fe, are from rougher runs with fewer k-points, on the structure relaxed from parallel spins. With the full k-points, and relaxed only where that promised a gain, this state lies 3.4 meV per Fe below parallel spins. Relaxing this order promised next to no gain, so its structure is the one to which the parallel start relaxed. The list leaves out further states, from −2.3 up.", "The electrons with a U may settle in several states, and this is the lowest that a search found in this cell."]}}